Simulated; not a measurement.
{"formula": "GePTe", "space_group": "Pnna", "property": "electric field gradients and quadrupole couplings", "method": {"name": "r²SCAN+rVV10", "program": "dft", "known_error": "In our tests on 74 crystals, 83 quadrupole couplings of various elements lay typically 10% from the measured ones, and within 25% four times in five, though small ones can be far off."}, "notes": ["The gradients are for atoms at rest. Vzz is the tensor's principal value of largest size. A coupling is the size of eQVzz/h, for the isotope's tabulated quadrupole moment Q (Stone, IAEA, INDC(NDS)-0833, 2021). A site's number counts its element's sites in the structure's order.", "Spin–orbit coupling is left out, which can move the gradients at and beside Te. In our tests it moved some heavy elements' by next to nothing, and Bi's in Bi₂Se₃ by over half.", "The remaining notes are on the crystal's structure and ground state.", "Without spin–orbit coupling, a narrow gap in r²SCAN+rVV10 of a compound of Sb, Te, Hg or Tl can be too wide as well as too narrow."], "caution": "The crystal's structure or ground state is in some doubt; see the notes after the results.", "structure": {"cell": {"a": 5.113, "b": 10.127, "c": 13.386}, "sites": [["Ge", "4c", 0.25, 0, 0.2173], ["Ge", "4d", 0.7279, 0.25, 0.25], ["P", "8e", 0.0811, 0.5685, 0.8321], ["Te", "8e", 0.068, 0.6801, 0.3981]], "relaxed_in": "r²SCAN+rVV10", "starting_structure": "a guess, made by putting other elements into a known structure and scaling its cell"}, "values": {"sites": {"Ge1": {"Vzz_1e21_V_per_m2": -3.69, "asymmetry": 0.17, "Vzz_axis": "at 43° to its shortest bond (to P)", "isotope": "73Ge", "quadrupole_coupling_size_MHz": 17.5, "highest_NQR_line_MHz": 2.91}, "Ge2": {"Vzz_1e21_V_per_m2": -5.31, "asymmetry": 0.13, "Vzz_axis": "at 28° to its shortest bond (to P)", "isotope": "73Ge", "quadrupole_coupling_size_MHz": 25.2, "highest_NQR_line_MHz": 4.19}, "P": {"Vzz_1e21_V_per_m2": -7.4, "asymmetry": 0.38}, "Te": {"Vzz_1e21_V_per_m2": -57.5, "asymmetry": 0.21}}}, "ground_state": {"method": "r²SCAN+rVV10", "program": "dft", "energy_above_hull_meV_per_atom": 45, "magnetic_order": "none"}, "notes_on_the_results": {"notes": ["By Löwdin's projections, Ge1's p orbital along the axis of Vzz holds 0.86 electrons, and the two across it 0.81 each on average; Ge2's p orbital along the axis of Vzz holds 0.84 electrons, and the two across it 0.81 each on average. These counts move charge from anions to cations, so they compare only between sites with like neighbours, and to about 0.03 electron. In our tests an imbalance of under 0.2 electron followed the gradient poorly.", "The remaining notes are on the crystal's structure and ground state.", "The crystal's relaxation moved far from the starting structure."]}, "run_times": {"this_property": ["r²SCAN+rVV10 single point with electric field gradients (24 atoms, 60 k-points): 18 s on 16 vCPUs (AMD EPYC).", "r²SCAN+rVV10 single point (24 atoms, 60 k-points): 32 s on 16 vCPUs (AMD EPYC).", "Together these used 13 vCPU-minutes."]}}